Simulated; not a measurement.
{"formula": "La4FeSb2Se10", "space_group": "Pbcm", "property": "relaxed structure and ground state", "method": {"name": "revPBE+D3", "program": "dft", "in_general": "The crystal is relaxed with density functional theory in a plane-wave PAW code, using revPBE+D3, with spin. That is revPBE, a GGA functional, with the D3(BJ) correction for dispersion forces. DFT starts from a learned potential's guess (PET-MAD or PET-OMat) where that lies near the starting structure, and from the starting structure too where the guess goes far. A few collinear magnetic orders are tried wherever a moment survives, and the relaxation keeps the starting symmetry unless such an order lowers it. All this is at 0 K, for perfectly ordered crystals, without zero-point energy, spin–orbit coupling or a Hubbard U."}, "caution": "Some of these results are doubtful; see the notes after them.", "structure": {"cell": {"a": 15.509, "b": 7.836, "c": 13.67}, "sites": [["La", "4c", 0.1192, 0.25, 0], ["La", "4c", 0.6293, 0.25, 0], ["La", "4d", 0.1879, 0.6302, 0.25], ["La", "4d", 0.4376, 0.3784, 0.25], ["Fe", "4c", 0.3716, 0.25, 0], ["Sb", "4d", 0.0355, 0.9467, 0.25], ["Sb", "4d", 0.2846, 0.0598, 0.25], ["Se", "4d", 0.1249, 0.2469, 0.25], ["Se", "4d", 0.3736, 0.7598, 0.25], ["Se", "8e", 0.0451, 0.5871, 0.0999], ["Se", "8e", 0.2036, 0.5827, 0.6002], ["Se", "8e", 0.2873, 0.0755, 0.6049], ["Se", "8e", 0.4624, 0.0837, 0.1047]], "relaxed_in": "revPBE+D3", "starting_structure": "a measured one from the Crystallography Open Database", "before_relaxation": {"space_group": "Pbcm", "cell": {"a": 15.596, "b": 7.869, "c": 13.96}, "sites": [["La", "4c", 0.1208, 0.25, 0], ["La", "4c", 0.6236, 0.25, 0], ["La", "4d", 0.188, 0.6262, 0.25], ["La", "4d", 0.4354, 0.371, 0.25], ["Fe", "4c", 0.3764, 0.25, 0], ["Sb", "4d", 0.034, 0.9507, 0.25], ["Sb", "4d", 0.2842, 0.0493, 0.25], ["Se", "4d", 0.1292, 0.2439, 0.25], ["Se", "4d", 0.3706, 0.7579, 0.25], ["Se", "8e", 0.0444, 0.5813, 0.1029], ["Se", "8e", 0.207, 0.5836, 0.6026], ["Se", "8e", 0.2885, 0.0756, 0.6027], ["Se", "8e", 0.4652, 0.0824, 0.1061]]}}, "values": {"volume_Å3_per_atom": 24.43, "density_g_per_cm3": 6.58, "formation_energy_eV_per_atom": -1.365, "band_gap_eV": 0.16, "least_direct_gap_eV": 0.16, "magnetic_order": "antiferromagnetic", "net_spin_moment_μB_per_formula_unit": 0.0, "largest_atomic_spin_moment_μB": 3.04}, "measured": ["Measured at an unlisted temperature: a = 15.596 Å, b = 7.869 Å and c = 13.960 Å (Zhao et al., Inorganic Chemistry, 2009; COD 4303799). The relaxed volume is 3.0% smaller. In the measured cell, the relaxed fractional coordinates put every atom within 0.09 Å of its measured place."], "notes_on_the_results": {"notes": ["Relaxed La₄FeSb₂Se₁₀: space group Pbcm, 68 atoms in the primitive cell, 24.43 Å³ per atom, 6.58 g/cm³", "Neighbours: La1 and La2 have 10 Se at 3.16 to 3.42 Å. La3 and La4 have 8 Se at 2.98 to 3.16 Å and 1 Sb at 3.43 to 3.44 Å. Fe has 4 Se (2 at 2.37 and 2 at 2.39 Å) [FeSe₄ tetrahedron, angles 106 to 113°]. Sb1 and Sb2 have 8 Se (4 at 2.64 to 2.94 and 4 at 3.32 to 3.49 Å) and 1 La at 3.43 to 3.44 Å. Se1 has 3 Sb (1 at 2.73, 1 at 2.88 and 1 at 2.94 Å) and 3 La (1 at 3.16 and 2 at 3.42 Å). Se2 has 1 Sb at 2.73 Å and 5 La at 3.05 to 3.42 Å. Se3 and Se4 have 2 Sb (1 at 2.64 to 2.65 and 1 at 3.32 to 3.49 Å) and 3 La at 3.04 to 3.22 Å. Se5 and Se6 have 1 Fe at 2.37 to 2.39 Å, 4 La at 2.98 to 3.30 Å and 1 Sb at 3.40 to 3.48 Å. The shortest La–Fe distance is 3.71 Å, Sb–Sb 3.96 Å and Fe–Sb 3.97 Å.", "Formation energy: −1.365 eV per atom, from double hcp La (space group P6_3/mmc), ferromagnetic bcc Fe (space group Im-3m), rhombohedral Sb (space group R-3m) and trigonal Se (space group P3_121).", "D3's coefficients for Fe aren't steady in this crystal. As its lengths go from 85% to 102%, their change moves D3's energy by 35 meV per atom, by the program s-dftd3. In our tests of HSE06+D3, crystals in which it moved by over 8 meV per atom typically came out 2% larger in volume than in r²SCAN+rVV10, and others 3% smaller. So this cell and its energy may be false.", "Magnetism: antiferromagnetic, with no net moment. Spins are opposed in all of the Fe–Fe pairs at 5.59 Å and in none at 6.83 Å. The spins form (100) layers 4.0 to 11.5 Å apart, two up and two down. The moments within atomic spheres, whose radii are about 0.4 of each atom's shortest bond and so grow with it, are Fe ±3.04, Se5 ±0.06, Se6 ±0.06 μB.", "This is the lowest state found from 16 collinear starts. On the structure relaxed from parallel spins, rougher runs with fewer k-points give the states these energies in meV per Fe, by the share of Fe–Fe pairs that are opposed: this order (all at 5.59 Å, none at 6.83 Å and none at 12.17 Å), −2.4; all at 5.59 Å, none at 6.83 Å and all at 12.17 Å, −1.6; half at 5.59 Å, none at 6.83 Å and half at 12.17 Å, −1.4; parallel, 0. With the full k-points, and relaxed only where that promised a gain, this state lies 2.7 meV per Fe below parallel spins. Relaxing this order promised next to no gain, so its structure is the one to which the parallel start relaxed. The list leaves out further states, from +0.2 up.", "Band gap (revPBE+D3): 0.16 eV, direct. That is in the zone of the magnetic cell, which is twice as large as the crystal's primitive cell and folds its bands."], "on_the_method": {"caveats": ["D3's coefficients for Fe aren't steady in this crystal. As its lengths go from 85% to 102%, their change moves D3's energy by 35 meV per atom, by the program s-dftd3. In our tests of HSE06+D3, crystals in which it moved by over 8 meV per atom typically came out 2% larger in volume than in r²SCAN+rVV10, and others 3% smaller. So this cell and its energy may be false.", "D3's coefficients change steeply with this crystal's size, which may have given it a false cell, energy, modulus or magnetic order."]}}, "run_times": {"this_calculation": ["The learned potential PET-OMat, first guess at the structure, which DFT may not use (68 atoms): 9 s on 4 vCPUs (AMD EPYC).", "revPBE+D3 single point, 22 runs (spin-polarised): from 32 s (68 atoms, 12 k-points, light settings) to 6.9 min (136 atoms, 12 k-points) on 16 vCPUs, summing to 44 min.", "revPBE+D3 single point (68 atoms, 8 k-points, light settings): 71 s on 4 vCPUs (Intel Xeon).", "revPBE+D3 relaxation (68 atoms, 12 k-points, spin-polarised, 7 steps): 2.1 min on 16 vCPUs (AMD EPYC).", "revPBE+D3 single point with band energies, 2 runs (136 atoms, 12 k-points, spin-polarised): 16 min (bands at 17 k-points) and 22 min (bands at 35 k-points) on 16 vCPUs (AMD EPYC).", "s-dftd3, D3 dispersion energies at several volumes (68 atoms): 1 s on 4 vCPUs (AMD EPYC).", "Together these used 22 vCPU-hours."]}}